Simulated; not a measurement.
{"formula": "CH3EuO7S", "space_group": "P4_3", "property": "band gap", "method": {"name": "HSE06, without phonons or spin–orbit coupling", "program": "dft", "known_error": "We have no test on trivalent europium, whose empty 4f level may set the gap, and in our tests on three chalcogenides of divalent europium, whose gaps start from 4f levels, HSE06 was 1 to 1.5 eV narrower than the measured gap."}, "notes": ["HSE06 with spin–orbit coupling isn't set up here for magnets.", "Spin–orbit coupling, which is left out, splits a partly filled f shell, and may change this gap markedly.", "Coordinates of k are in the reciprocal axes of the conventional cell.", "The remaining notes are on the crystal's structure and ground state.", "r²SCAN puts Eu's filled 4f levels too high, which narrows the gap of a compound of divalent Eu or closes it, and its volume can be 5% too small. It also binds trivalent Eu too weakly, by about 0.6 eV for each Eu atom beyond its usual error, in our test against measurement.", "r²SCAN+rVV10 can choose the wrong magnetic order, or give one to a crystal that really has none."], "caution": "The crystal's structure or ground state is in some doubt; see the notes after the results.", "values": {"band_gap_eV": 2.83, "gap_type": "direct", "valence_top_at": "X", "conduction_bottom_at": "X", "least_direct_gap_eV": 2.83, "band_gap_with_spin_orbit_eV": null}, "structure": {"cell": {"a": 6.905, "c": 11.47}, "sites": [["Eu", "4a", 0.1214, 0.3785, 0], ["H", "4a", 0.0463, 0.8725, 0.9568], ["H", "4a", 0.179, 0.6074, 0.7776], ["H", "4a", 0.3881, 0.5523, 0.8202], ["C", "4a", 0.1303, 0.8758, 0.0379], ["S", "4a", 0.2249, 0.386, 0.3114], ["O", "4a", 0.0371, 0.8221, 0.332], ["O", "4a", 0.096, 0.3852, 0.2095], ["O", "4a", 0.1101, 0.4222, 0.4172], ["O", "4a", 0.1741, 0.7183, 0.0865], ["O", "4a", 0.1986, 0.6799, 0.5769], ["O", "4a", 0.2572, 0.5832, 0.8466], ["O", "4a", 0.3746, 0.5404, 0.2982]], "relaxed_in": "r²SCAN+rVV10", "starting_structure": "a measured one from the Crystallography Open Database"}, "ground_state": {"method": "r²SCAN+rVV10", "program": "dft", "energy_above_hull_meV_per_atom": 43, "band_gap_eV": 0.44, "magnetic_order": "ferromagnetic"}, "notes_on_the_results": {"notes": ["Both edges belong to the majority spin.", "The valence bands are as high at a point near k = (0.33, 0, 0), to within 0.01 eV.", "The conduction bands are as low at M, to within 0.01 eV.", "The remaining notes are on the crystal's structure and ground state.", "Its Eu has a moment of about 6 μB, which marks it as trivalent, or nearly so. The real trivalent ion has no moment in its ground state, since its orbital moment, which is left out here, cancels its spin. r²SCAN+rVV10 also puts its one empty majority-spin 4f level at or just above the Fermi level, which closes any real gap or makes it far too narrow."]}, "run_times": {"this_property": ["HSE06 single point with band energies (52 atoms, 18 k-points, bands at 6 k-points, spin-polarised): 2.0 min on 32 vCPUs (AMD EPYC)."]}}